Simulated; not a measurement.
{"formula": "Hf2Ru3Al", "space_group": "P4/mmm", "property": "relaxed structure and formation energy", "method": {"name": "r²SCAN", "program": "dft", "known_error": "On alloys and other crystals with few anions or none in our tests, it missed measured formation enthalpies by 0.05 eV per atom and volumes by 1.5% on average. Its competing phases and elements may have used any of our builds. Put on one zero, their energies agreed within 0.13 meV per atom in nine of ten, but about one magnetic run in fifty ended in another state."}, "notes": ["A learned potential took the relaxation's first steps, and DFT finished it. No distortion of lower symmetry was looked for, except any that an order of spins or orbitals brings, so the crystal may be unstable against one.", "The values with spin–orbit coupling rest on a further run, with no atom moved. All the others leave it out.", "The hull is built from a list of measured and predicted phases of these elements, in the same method. Most of those were relaxed by a learned potential and then loosely by DFT, which in a few left the potential's cell as it was.", "In our tests the cohesive energies of 22 transition metals missed by 0.4 eV per atom on average, and a compound carries its elements' errors in proportion.", "The states at the Fermi level are averaged over about 0.1 eV.", "A label such as Ru1 counts that element's sites, in the structure's order.", "The formation energy is relative to hcp Hf, hcp Ru and fcc Al.", "Our list of phases has no other structure of this formula, so none was compared."], "values": {"formation_energy_eV_per_atom": -0.824, "energy_above_hull_meV_per_atom": 10, "cohesive_energy_eV_per_atom": 6.69, "band_gap_eV": 0.0, "states_at_fermi_level_per_eV_per_atom": 0.33, "unenhanced_sommerfeld_coefficient_mJ_per_K2_per_mol_of_atoms": 0.79, "density_g_per_cm3": 12.12, "volume_Å3_per_atom": 15.69, "magnetic_order": "none", "formation_energy_with_spin_orbit_eV_per_atom": -0.83, "band_gap_with_spin_orbit_eV": 0.0, "states_at_fermi_level_with_spin_orbit_per_eV_per_atom": 0.34, "dimensions_of_bonding": 3, "is_polar": false, "nearest_neighbours_Å": {"Ru–Al": 2.67, "Hf–Ru": 2.74}, "neighbours": {"Hf": "8 Ru (4 at 2.74 and 4 at 2.79 Å), 1 Al at 3.02 Å and 5 Hf (4 at 3.17 and 1 at 3.30 Å)", "Ru1": "8 Hf at 2.79 Å and 6 Ru (4 at 3.17 and 2 at 3.23 Å)", "Ru2": "4 Al at 2.67 Å, 4 Hf at 2.74 Å and 6 Ru (1 at 2.90, 4 at 3.17 and 1 at 3.23 Å)", "Al": "8 Ru at 2.67 Å and 2 Hf at 3.02 Å"}, "shortest_distances_of_other_pairs_Å": {"Al–Al": 3.17}, "lowest_mixture_of_other_formulas": [{"formula": "Hf3Ru4Al", "space_group": "R-3m", "share_of_atoms": 0.857, "formation_energy_eV_per_atom": -0.85, "structure_is_by_analogy": true}, {"formula": "HfRu6Al5", "space_group": "Immm", "share_of_atoms": 0.143, "formation_energy_eV_per_atom": -0.744, "structure_is_from": "Alexandria"}], "energy_above_that_mixture_meV_per_atom": 10}, "structure": {"cell": {"a": 3.174, "c": 9.347}, "sites": [["Hf", "2g", 0, 0, 0.1764], ["Ru", "1c", 0.5, 0.5, 0], ["Ru", "2h", 0.5, 0.5, 0.3451], ["Al", "1b", 0, 0, 0.5]], "relaxed_in": "r²SCAN", "before_relaxation": {"source": "a calculated one from the Alexandria database", "space_group": "P4/mmm", "cell": {"a": 3.192, "c": 9.373}, "sites": [["Hf", "2g", 0, 0, 0.177], ["Ru", "1c", 0.5, 0.5, 0], ["Ru", "2h", 0.5, 0.5, 0.3448], ["Al", "1b", 0, 0, 0.5]]}}, "notes_on_the_results": {"notes": ["The relaxed crystal is itself among the listed phases, one from Alexandria.", "No lower state came from starting with parallel spins."]}, "run_times": {"relaxation_and_ground_state": ["The learned potential PET-MAD, first guess at the structure, which DFT may not use (6 atoms): 13 s on 4 vCPUs (AMD EPYC).", "r²SCAN single point, 5 runs (6 atoms): from 8 s (324 k-points, light settings) to 14 s (968 k-points) on 4 vCPUs (AMD EPYC), summing to 53 s.", "r²SCAN relaxation (6 atoms, 392 k-points, 6 steps): 19 s on 4 vCPUs (AMD EPYC).", "r²SCAN single point with band energies (6 atoms, 432 k-points, bands at 234 k-points): 19 s on 4 vCPUs (AMD EPYC).", "r²SCAN single point with density of states (6 atoms, 243 k-points, 1,944-point k-mesh for the density of states): 11 s on 4 vCPUs (AMD EPYC).", "r²SCAN+SOC single point with density of states (6 atoms, 243 k-points, 1,944-point k-mesh for the density of states): 17 s on 16 vCPUs (AMD EPYC).", "Together these used 12 vCPU-minutes."]}}